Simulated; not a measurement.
{"formula": "Ca2RhPd3Sn4", "space_group": "P-4m2", "property": "plasma frequency and Fermi velocity", "method": {"name": "r²SCAN", "program": "The DFT code and BoltzTraP2 26.3.1", "known_error": "In our tests on 28 metals, its plasma frequencies missed the measured ones by 13% in the median and were mostly too high, most of all in the magnets Fe and FeSn, at 1.7 and 2.6 times the measured."}, "notes": ["BoltzTraP2 interpolated the bands from 594 irreducible k-points. The sums over the Fermi surface are at 300 K, without spin–orbit coupling. The plasma frequency is Drude's, unscreened. All electrons are taken to have one mean free path λ, which isn't calculated. Correlations that make electrons heavier are left out."], "values": {"plasma_frequency_eV": 4.43, "rms_fermi_velocity_1e5_m_per_s": 5.57, "resistivity_times_mean_free_path_1e-16_ohm_m2": 15.3, "lowest_plasma_frequency_eV": 2.27, "highest_plasma_frequency_eV": 5.18, "resistivity_times_mean_free_path_along_best_axis_1e-16_ohm_m2": 11.2, "resistivity_times_mean_free_path_along_worst_axis_1e-16_ohm_m2": 59.6}, "structure": {"cell": {"a": 4.407, "c": 11.274}, "sites": [["Ca", "2g", 0, 0.5, 0.2469], ["Rh", "1a", 0, 0, 0], ["Pd", "1b", 0.5, 0.5, 0], ["Pd", "2g", 0, 0.5, 0.6406], ["Sn", "1c", 0.5, 0.5, 0.5], ["Sn", "1d", 0, 0, 0.5], ["Sn", "2g", 0, 0.5, 0.8723]], "relaxed_in": "r²SCAN", "starting_structure": "a calculated one from the Alexandria database"}, "ground_state": {"method": "r²SCAN", "program": "dft", "energy_above_hull_meV_per_atom": 33, "magnetic_order": "none"}, "notes_on_the_results": {"notes": ["The plasma frequency is 5.18 eV in the ab plane and 2.27 along c, with a root mean square of 4.43. On their own k-mesh, these sums have 0.53 states per eV and atom at the Fermi level.", "The resistivity times λ is 11.2 × 10⁻¹⁶ Ω m² in the ab plane and 59.6 along c, with a harmonic mean of 15.3."]}, "run_times": {"this_property": ["r²SCAN single point with band energies (10 atoms, 196 k-points, bands at 45 k-points): 23 s on 4 vCPUs (AMD EPYC).", "r²SCAN single point with band energies, 6 runs (10 atoms, 196 k-points): from 17 s (bands at 105 k-points) to 39 s (bands at 320 k-points) on 16 vCPUs (AMD EPYC), summing to 2.9 min.", "BoltzTraP2, band interpolation and Boltzmann transport, 4 runs (10 atoms, 8 bands): from 7 s (105 irreducible k-points) to 10 s (594 irreducible k-points) on 4 vCPUs (AMD EPYC), summing to 33 s.", "Together these used 51 vCPU-minutes."]}}